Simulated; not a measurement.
{"formula": "KH4Cl5", "space_group": "I4_1/a", "property": "spin–orbit splittings at the band edges", "method": {"name": "r²SCAN with spin–orbit coupling", "program": "dft", "known_error": "In our tests on 11 semiconductors with no atom heavier than tellurium, r²SCAN's split-off energies were typically 5% under the measured ones (in Carrier and Wei, arXiv:cond-mat/0403409), while its gaps are usually too narrow, and its spin splittings have had only one test against measurement (Sakano et al., arXiv:1205.3005)."}, "notes": ["The bands, and so the gap, were made self-consistent with spin–orbit coupling, with no atom moved.", "The crystal has an inversion, which with time reversal keeps every level twofold, so no band's spins are split.", "Coordinates of k are in the reciprocal axes of the conventional cell.", "The remaining notes are on the crystal's structure and ground state.", "The gap of a halide in r²SCAN is typically 25 to 35% too narrow, by our tests."], "values": {"r²SCAN_gap_without_the_coupling_eV": 6.34, "r²SCAN_gap_with_the_coupling_eV": 6.34, "valence_top_at": "near k = (0.33, 0.43, 0.01)", "conduction_bottom_at": "Γ", "valence_spin_splitting_meV": 0, "valence_spin_splitting_coefficient_α_eV_Å": 0, "conduction_spin_splitting_meV": 0, "conduction_spin_splitting_coefficient_α_eV_Å": 0}, "structure": {"origin_choice": 2, "cell": {"a": 7.843, "c": 15.963}, "sites": [["K", "4a", 0, 0.25, 0.125], ["H", "16f", 0.1258, 0.0811, 0.6899], ["Cl", "4b", 0, 0.25, 0.625], ["Cl", "16f", 0.2156, 0.0338, 0.9834]], "relaxed_in": "r²SCAN", "starting_structure": "a guess, made by putting other elements into another crystal's structure, and relaxing or resizing it with learned potentials"}, "ground_state": {"method": "r²SCAN", "program": "dft", "energy_above_hull_meV_per_atom": 6, "magnetic_order": "none"}, "notes_on_the_results": {"notes": ["Without the coupling, neither edge is a threefold level that lies clear of the other bands, so no split-off energy is given."]}, "run_times": {"this_property": ["r²SCAN+SOC single point with band energies (20 atoms, 16 k-points, with a search for the band edges over many further k-points): 16 s on 16 vCPUs (Intel Xeon)."]}}